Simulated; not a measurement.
{"formula": "La5Al4Br4", "space_group": "I4/mcm", "property": "Bader charges", "method": {"name": "r²SCAN+rVV10, with Bader's analysis of the density", "program": "our DFT code", "known_error": "In our tests on over 100 crystals, our DFT code's and VASP's mean charges of an element differed by 0.01 e in the median, and by about 0.3 e at most, in perchlorates, where our DFT code's match a calculation with all the electrons."}, "notes": ["Sites are numbered by element in the order of the structure's list, and are given only where an element's atoms differ by 0.05 e or more.", "A Bader charge is not an oxidation state: in a salt it's usually smaller, and in an alloy it also counts how the atoms share the space.", "Our own script averages the atoms' charges, and gives any maximum of the density on a bond between two like atoms of a non-metal or metalloid to those atoms.", "Electrons between the atoms, as in an electride, count as an atom's unless the density has a maximum there."], "structure": {"cell": {"a": 8.298, "c": 20.069}, "sites": [["La", "4a", 0, 0, 0.25], ["La", "16l", 0.1615, 0.6615, 0.1132], ["Al", "16l", 0.1422, 0.6422, 0.2799], ["Br", "8f", 0, 0, 0.0924], ["Br", "8h", 0.3566, 0.8566, 0]], "relaxed_in": "r²SCAN+rVV10", "starting_structure": "a measured one from the Crystallography Open Database"}, "values": {"mean_charges_e": {"La": 1.33, "Al": -0.84, "Br": -0.82}, "charges_of_unlike_sites_e": {"La1": 1.2, "La2": 1.36}, "mean_basin_volumes_Å3": {"La": 24.8, "Al": 24.9, "Br": 30.5}}, "ground_state": {"method": "r²SCAN+rVV10", "program": "our DFT code", "energy_above_hull_meV_per_atom": 0, "magnetic_order": "none"}, "run_times": {"this_property": ["Our DFT code, r²SCAN+rVV10 single point with Bader charges (26 atoms, 147 k-points): 30 s on 16 vCPUs (AMD EPYC)."]}}